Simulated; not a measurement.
{"formula": "ScVO3", "space_group": "R-3", "property": "band gap and magnetic moments under pressure", "method": {"name": "r²SCAN+U (U = 1 eV on V), from cells of slightly less and more volume with the shape and atoms relaxed, at 0 K", "program": "dft", "known_error": "In our tests of r²SCAN on nine mostly stiff crystals without moments, the gap's dE/d ln V was on average 1.0 eV from the measured one and its dE/dP 7 meV per GPa, though a soft crystal's error per GPa can be many times that, and those tests say nothing of a magnet's slopes."}, "notes": ["The remaining notes are on the crystal's structure and ground state.", "In our tests on oxides, the gap in r²SCAN with a U missed measured ones by 0.5 eV on average, and was about as often too wide as too narrow.", "r²SCAN+U can choose the wrong magnetic order, or give one to a crystal that really has none."], "caution": "The crystal's structure or ground state is in some doubt; see the notes after the results.", "structure": {"cell": {"a": 5.197, "c": 14.026}, "sites": [["Sc", "6c", 0, 0, 0.1405], ["V", "6c", 0, 0, 0.3491], ["O", "18f", 0.0092, 0.3042, 0.2522]], "relaxed_in": "r²SCAN+U (U = 1 eV on V)", "starting_structure": "a calculated one from the Alexandria database"}, "values": {"gap_slope_with_pressure_meV_per_GPa": -10.2, "gap_slope_with_log_volume_eV": 2.07, "least_direct_gap_slope_with_log_volume_eV": 1.84, "log_moment_slope_with_log_volume": 0.11, "hydrostatic_bulk_modulus_GPa": 202}, "ground_state": {"method": "r²SCAN+U", "program": "dft", "energy_above_hull_meV_per_atom": 46, "band_gap_eV": 1.17, "magnetic_order": "ferromagnetic", "kind_of_order_is_decided_in_this_method": false}, "notes_on_the_results": {"notes": ["With 2% less and more volume (steps of 0.02 in ln V), and the shape and atoms relaxed, in the same magnetic order, the pressure changes by +4.20 and −3.88 GPa, which is a bulk modulus of 202 GPa. Each 1% of volume changes a by 0.29% and c by 0.42%.", "The r²SCAN+U gap changes by −42 meV when squeezed and by +40 meV when stretched, so dE/d ln V is 2.07 eV and dE/dP is −10.2 meV per GPa.", "The least direct gap changes by −38 meV when squeezed and by +36 meV when stretched, so its dE/d ln V is 1.84 eV and its dE/dP is −9.1 meV per GPa.", "The integral of the spin density's size, which is 0.42 μB per atom, changes by −0.22% when squeezed and by +0.24% when stretched, so d ln m/d ln V is 0.11. The net moment doesn't change.", "The remaining notes are on the crystal's structure and ground state.", "Another structure of this formula, one from the Materials Project in space group Pnma, lies 11 meV per atom below the crystal.", "The magnetic order is undecided, since the lowest states are too close to rank with confidence.", "The gap depends on the order: in r²SCAN+U and on the same k-points, another state, with opposed spins and no net moment, has a gap that is 0.26 eV wider."]}, "run_times": {"this_property": ["r²SCAN+U relaxation in a fixed cell, 5 runs (10 atoms, 7×7×7 k-mesh, spin-polarised): from 9 s (1 step) to 20 s (4 steps) on 16 vCPUs (AMD EPYC), summing to 70 s.", "r²SCAN+U single point with band energies, 3 runs (10 atoms, 7×7×7 k-mesh, spin-polarised): from 7 s (bands at 43 k-points) to 10 s (bands at 53 k-points) on 16 vCPUs (AMD EPYC), summing to 26 s.", "Together these used 26 vCPU-minutes."]}}